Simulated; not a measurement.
{"formula": "UAl3C3", "space_group": "P6_3/mmc", "property": "magnetic ground state among collinear orders", "method": {"name": "r²SCAN", "program": "dft", "known_error": "On compounds of Ce, Yb and the actinides in our tests, it told rightly whether a magnet has a net moment or is an antiferromagnet in 29 of 41, and gave moments to 30 of 43 that have no magnetic order."}, "notes": ["The moments are spins alone, and a site's is that within a sphere whose radius is about 0.4 of its atom's shortest bond.", "A label such as C2 counts that element's sites, in the structure's order.", "The values with spin–orbit coupling rest on a further run, with no atom moved and the spins started along c. All the others leave it out.", "A partly filled 5f shell has several states in r²SCAN, and a calculation can end in one that is up to 0.1 eV per atom above the lowest, with another gap and another ranking of the magnetic orders. In our tests, r²SCAN's volumes for metals with moments on uranium ran from 4% too small to 7% too large. In our tests against measurement, r²SCAN bound uranium's carbides too weakly, by 0.05 to 0.3 eV per atom, and most where they have least carbon.", "The moments on uranium are the spins alone, without the orbital moment, which opposes the spin and is usually as large or larger. The real moments on uranium, and their order, may be quite different, and in many such metals they vanish.", "DFT can miss strong correlation in the 5f bands of uranium, so the real states at the Fermi level may be quite different.", "r²SCAN can give a metal moments that are too large, or that the real one lacks, and can choose the wrong order."], "caution": "Some of these results are doubtful; see the notes after them.", "structure": {"cell": {"a": 3.394, "c": 17.573}, "sites": [["U", "2a", 0, 0, 0], ["Al", "2c", "1/3", "2/3", 0.25], ["Al", "4f", "1/3", "2/3", 0.6359], ["C", "2d", "1/3", "2/3", 0.75], ["C", "4f", "1/3", "2/3", 0.0967]], "relaxed_in": "r²SCAN", "starting_structure": "a calculated one from the Materials Project"}, "values": {"magnetic_order": "antiferromagnetic", "kind_of_order_is_decided_in_this_method": false, "net_moment_μB_per_formula_unit": 0.0, "site_moments_μB": {"U": [1.93, -1.93], "C2": [0.06, -0.06]}, "with_spin_orbit": {"sizes_of_spin_moments_μB": {"U": 1.79}}, "without_it_on_the_same_k_points": {"sizes_of_spin_moments_μB": {"U": 1.92}}, "list_of_orders": [{"order": "parallel spins", "energy_meV_per_magnetic_atom": 0}, {"order": "spins opposed in none of the U–U pairs at 3.39 Å and half at 8.79 Å", "energy_meV_per_magnetic_atom": 0.1}, {"order": "the ground state's order (spins opposed in none of the U–U pairs at 3.39 Å and all at 8.79 Å)", "energy_meV_per_magnetic_atom": 0.1}, {"order": "spins opposed in 1/3 of the U–U pairs at 3.39 Å and none at 8.79 Å", "energy_meV_per_magnetic_atom": 86}]}, "ground_state": {"method": "r²SCAN", "program": "dft", "energy_above_hull_meV_per_atom": 0}, "notes_on_the_results": {"notes": ["By their coarse meshes of k-points, the list's energies can be several meV off.", "The crystal's relaxation began in space group P6_3mc with 14 atoms in the primitive cell, and ended within 0.03 Å of the higher symmetry of space group P6_3/mmc.", "The magnetic order is undecided, since the lowest states are too close to rank with confidence. One of them has a net moment of 2.5 μB per formula unit, and the values are for another. Spins are parallel out to 6.79 Å, and opposed in all of the U–U pairs at 8.79 Å and in none at 8.98 Å. The spins form alternating (001) layers, 8.8 Å apart.", "This is the lowest state found from nine collinear starts. The list's distances and energies, per U, are from rougher runs with fewer k-points, on the structure relaxed from parallel spins. With the two compared states relaxed and with the full k-points, this state lies 0.5 meV per U below parallel spins. The list leaves out further states, from +128 up."]}}